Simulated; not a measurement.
{"formula": "Li5CuSe3", "space_group": "C2/c", "property": "effective masses", "method": {"name": "r²SCAN without spin–orbit coupling or phonons, as the bare bands' conductivity masses, averaged over each edge's carriers at 300 K", "program": "The DFT code and BoltzTraP2 26.3.1", "known_error": "In our tests against HSE06 with spin–orbit coupling, r²SCAN's mean masses were 8% off for the electrons of 12 semiconductors and 13% off for the holes of nine, which were mostly too light."}, "notes": ["A carrier's mass is the harmonic mean over directions.", "The distance to the next band is the least at one k-point, among the states within 0.1 eV of the edge.", "The remaining notes are on the crystal's structure and ground state.", "r²SCAN puts Cu's and Ag's filled d levels too high, so such a compound's gap is typically 0.6 to 1.1 eV too narrow, and can close."], "structure": {"cell": {"a": 13.234, "b": 5.924, "c": 8.375, "beta": 108.45}, "sites": [["Li", "4e", 0, 0.2478, 0.25], ["Li", "8f", 0.1642, 0.2501, 0.0791], ["Li", "8f", 0.1639, 0.2506, 0.585], ["Cu", "4e", 0, 0.74, 0.25], ["Se", "4a", 0, 0, 0], ["Se", "8f", 0.1649, 0.4975, 0.8325]], "relaxed_in": "r²SCAN", "starting_structure": "a calculated one from the Alexandria database"}, "values": {"electron_mass_mₑ": 0.28, "electron_masses_by_direction_mₑ": {"at 4° from c": 0.21, "along b": 0.32, "at 4° from the normal to the bc plane": 0.35}, "electron_density_of_states_mass_mₑ": 0.27, "effective_density_of_conduction_states_at_300_K_per_cm3": 3.6e+18, "conduction_bottom_at": "Γ", "distance_to_the_next_conduction_band_eV": 0.29, "hole_mass_mₑ": 1.1, "hole_masses_by_direction_mₑ": {"along c": 0.51, "along b": 1.6, "normal to the bc plane": 7.8}, "hole_density_of_states_mass_mₑ": 2.0, "effective_density_of_valence_states_at_300_K_per_cm3": 7.1e+19, "valence_top_at": "Γ", "distance_to_the_next_valence_band_eV": 0.01}, "ground_state": {"method": "r²SCAN", "program": "dft", "energy_above_hull_meV_per_atom": 24, "magnetic_order": "none"}, "run_times": {"this_property": ["r²SCAN single point with band energies, 6 runs (18 atoms, 36 k-points): from 15 s (bands at 58 k-points) to 31 s (bands at 320 k-points) on 16 vCPUs (Intel Xeon), summing to 2.4 min.", "BoltzTraP2, band interpolation and Boltzmann transport (18 atoms, 6 bands, 642 irreducible k-points): 26 s on 4 vCPUs (AMD EPYC).", "Together these used 40 vCPU-minutes."]}}